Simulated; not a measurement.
{"formula": "Dy(SeO3)Cl", "space_group": "Pnma", "property": "effective masses", "method": {"name": "r²SCAN without spin–orbit coupling or phonons, as the bare bands' conductivity masses, averaged over each edge's carriers at 300 K", "program": "Our DFT code and BoltzTraP2 26.3.1"}, "notes": ["A carrier's mass is the harmonic mean over directions.", "The distance to the next band is the least at one k-point, among the states within 0.1 eV of the edge.", "Real 4f levels, which are left out, can lie within the gap, and then take the place of a band edge.", "Coordinates of k are in the reciprocal axes of the conventional cell.", "The remaining notes are on the crystal's structure and ground state.", "Dy is calculated as trivalent, with its 4f electrons held in the core, so their moment and levels are left out. Its PAW file is pslibrary's, regenerated with an added f projector that was set by agreement with VASP.", "The gap in r²SCAN is usually too narrow, but the 4f levels that are left out, above all Pr's and Tb's, can really lie inside a wide gap, and make the real one narrower still."], "caution": "Some of these results are doubtful; see the notes after them.", "values": {"electron_mass_mₑ": 3.8, "electron_masses_by_direction_mₑ": {"along b": 1.7, "along c": 9.9, "along a": 10}, "electron_density_of_states_mass_mₑ": 12, "effective_density_of_conduction_states_at_300_K_per_cm3": 1.1e+21, "conduction_bottom_at": "near k = (0, 0.27, 0.25)", "distance_to_the_next_conduction_band_eV": 0.0, "hole_mass_mₑ": 4.1, "hole_masses_by_direction_mₑ": {"along a": 2.7, "along c": 4.2, "along b": 8.3}, "hole_density_of_states_mass_mₑ": 7.3, "effective_density_of_valence_states_at_300_K_per_cm3": 5e+20, "valence_top_at": "zone-boundary point k = (0.5, 0, 0)", "distance_to_the_next_valence_band_eV": 0.0}, "structure": {"cell": {"a": 7.286, "b": 6.938, "c": 8.79}, "sites": [["Dy", "4c", 0.1035, 0.25, 0.0385], ["Se", "4c", 0.2113, 0.25, 0.6323], ["Cl", "4c", 0.436, 0.25, 0.1846], ["O", "4c", 0.2504, 0.25, 0.8198], ["O", "8d", 0.1407, 0.573, 0.0691]], "relaxed_in": "r²SCAN", "starting_structure": "a calculated one from the Materials Project"}, "ground_state": {"method": "r²SCAN", "program": "our DFT code", "energy_above_hull_meV_per_atom": 0, "magnetic_order_without_4f_moments": "none"}, "notes_on_the_results": {"notes": ["Two bands meet at the valence top."], "on_the_method": {"known_error": "We have no test on bands as narrow as its electrons' and holes', whose masses depend strongly on the functional, and whose real carriers often hop as small polarons."}}, "run_times": {"this_property": ["Our DFT code, r²SCAN single point with band energies, 6 runs (24 atoms, 24 k-points): from 11 s (bands at 30 k-points) to 33 s (bands at 320 k-points) on 16 vCPUs (AMD EPYC), summing to 2.4 min.", "Our DFT code, r²SCAN single point with band energies (24 atoms, 24 k-points, bands at 2 k-points): 13 s on 4 vCPUs (AMD EPYC).", "BoltzTraP2, band interpolation and Boltzmann transport (24 atoms, 12 bands, 675 irreducible k-points): 18 s on 4 vCPUs (Intel Xeon).", "Together these used 41 vCPU-minutes."]}}